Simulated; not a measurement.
{"formula": "Nb4Pt", "space_group": "C2/m", "property": "relaxed structure and formation energy", "method": {"name": "r²SCAN", "program": "dft", "known_error": "On alloys and other crystals with few anions or none in our tests, it missed measured formation enthalpies by 0.05 eV per atom and volumes by 1.5% on average. Its competing phases and elements may have used any of our builds. Put on one zero, their energies agreed within 0.13 meV per atom in nine of ten, but about one magnetic run in fifty ended in another state."}, "notes": ["A learned potential took the relaxation's first steps, and DFT finished it. No distortion of lower symmetry was looked for, except any that an order of spins or orbitals brings, so the crystal may be unstable against one.", "The values with spin–orbit coupling rest on a further run, with no atom moved. All the others leave it out.", "The hull is built from a list of measured and predicted phases of these elements, in the same method. Most of those were relaxed by a learned potential and then loosely by DFT, which in a few left the potential's cell as it was.", "In our tests the cohesive energies of 22 transition metals missed by 0.4 eV per atom on average, and a compound carries its elements' errors in proportion.", "The states at the Fermi level are averaged over about 0.1 eV.", "A label such as Nb1 counts that element's sites, in the structure's order.", "The formation energy is relative to bcc Nb and fcc Pt."], "values": {"formation_energy_eV_per_atom": -0.26, "energy_above_hull_meV_per_atom": 127, "cohesive_energy_eV_per_atom": 6.54, "band_gap_eV": 0.0, "states_at_fermi_level_per_eV_per_atom": 0.76, "unenhanced_sommerfeld_coefficient_mJ_per_K2_per_mol_of_atoms": 1.8, "density_g_per_cm3": 10.92, "volume_Å3_per_atom": 17.24, "magnetic_order": "none", "formation_energy_with_spin_orbit_eV_per_atom": -0.261, "band_gap_with_spin_orbit_eV": 0.0, "states_at_fermi_level_with_spin_orbit_per_eV_per_atom": 0.76, "dimensions_of_bonding": 3, "is_polar": false, "nearest_neighbours_Å": {"Nb–Nb": 2.7, "Pt–Pt": 2.78}, "neighbours": {"Nb1": "12 Nb at 2.78 to 3.30 Å and 2 Pt at 2.83 and 3.32 Å", "Nb2": "10 Nb at 2.70 to 3.31 Å and 4 Pt (2 at 2.86 and 2 at 3.19 Å)", "Pt": "2 Pt at 2.78 Å and 12 Nb at 2.83 to 3.32 Å"}, "lowest_mixture_of_other_formulas": [{"formula": "Nb13Pt3", "space_group": "Fm-3", "share_of_atoms": 0.8, "formation_energy_eV_per_atom": -0.37, "structure_is_from": "our own calculations"}, {"formula": "Nb3Pt", "space_group": "Pm-3n", "share_of_atoms": 0.2, "formation_energy_eV_per_atom": -0.457, "structure_is_from": "the Materials Project"}], "energy_above_that_mixture_meV_per_atom": 127}, "structure": {"cell": {"a": 13.403, "b": 4.663, "c": 2.778, "beta": 96.86}, "sites": [["Nb", "4i", 0.2033, 0, 0.812], ["Nb", "4i", 0.4024, 0, 0.5744], ["Pt", "2a", 0, 0, 0]], "relaxed_in": "r²SCAN", "before_relaxation": {"source": "a calculated one from the Alexandria database", "space_group": "C2/m", "cell": {"a": 13.52, "b": 4.672, "c": 2.794, "beta": 96.98}, "sites": [["Nb", "4i", 0.2031, 0, 0.8129], ["Nb", "4i", 0.4022, 0, 0.5748], ["Pt", "2a", 0, 0, 0]]}}, "notes_on_the_results": {"notes": ["Another structure of this formula, one built by analogy with a form of Nb₄Pd, in space group Fmmm, lies 16 meV per atom above the crystal.", "No lower state came from starting with parallel or opposed spins."]}, "run_times": {"relaxation_and_ground_state": ["The learned potential PET-MAD, first guess at the structure, which DFT may not use (5 atoms): 12 s on 4 vCPUs (Intel Xeon).", "r²SCAN single point, 10 runs (5 atoms): from 8 s (360 k-points, light settings) to 23 s (360 k-points, spin-polarised, light settings) on 4 vCPUs (AMD EPYC), summing to 2.4 min.", "r²SCAN single point, 2 runs (10 atoms, spin-polarised, light settings): 6 s (180 k-points) and 8 s (200 k-points) on 16 vCPUs (AMD EPYC).", "r²SCAN relaxation, 2 runs (5 atoms): 10 s (448 k-points, 7 steps) and 16 s (1,080 k-points, 6 steps) on 16 vCPUs (AMD EPYC).", "r²SCAN single point with band energies (5 atoms, 528 k-points, bands at 671 k-points): 9 s on 16 vCPUs (AMD EPYC).", "r²SCAN single point with density of states (5 atoms, 240 k-points, 1,920-point k-mesh for the density of states): 12 s on 16 vCPUs (AMD EPYC).", "r²SCAN+SOC single point with density of states (5 atoms, 240 k-points, 1,920-point k-mesh for the density of states): 16 s on 16 vCPUs (AMD EPYC).", "Together these used 31 vCPU-minutes."]}}